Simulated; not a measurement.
{"formula": "Li2PaS3", "space_group": "C2/m", "property": "altermagnetism and spin splitting", "method": {"name": "r²SCAN", "program": "dft", "known_error": "Its classing of a given order agreed with a second analysis for all 137 antiferromagnets in our tests, so it is as sure as the calculated order and structure."}, "notes": ["The values leave out spin–orbit coupling.", "The remaining notes are on the crystal's structure and ground state.", "Few compounds of Pa have been made, so a missing competing phase is likelier than usual.", "A partly filled 5f shell has several states in r²SCAN, and a calculation can end in one that is up to 0.1 eV per atom above the lowest, with another gap and another ranking of the magnetic orders.", "The moments on protactinium are the spins alone, without the orbital moment, which opposes the spin and is usually as large or larger. The real moments on protactinium, and their order, may be quite different, or they may vanish.", "r²SCAN puts the filled 5f levels of protactinium too high and the empty ones too low, so the real gap may be much wider than r²SCAN's.", "With spin–orbit coupling a gap in r²SCAN is usually too narrow, so it needn't be nearer the real one than the gap without.", "r²SCAN can choose the wrong magnetic order, or give one to a crystal that really has none."], "caution": "The crystal's structure or ground state is in some doubt; see the notes after the results.", "structure": {"cell": {"a": 6.821, "b": 11.793, "c": 6.573, "beta": 110.36}, "sites": [["Li", "2a", 0, 0, 0], ["Li", "2d", 0, 0.5, 0.5], ["Li", "4g", 0, 0.3349, 0], ["Pa", "4h", 0, 0.1667, 0.5], ["S", "4i", 0.2443, 0, 0.7543], ["S", "8j", 0.2469, 0.1695, 0.2507]], "relaxed_in": "r²SCAN", "starting_structure": "a guess, made by putting other elements into another crystal's structure, and relaxing or resizing it with learned potentials"}, "values": {"is_altermagnet": false, "largest_spin_moment_within_a_sphere_μB": 0.91}, "ground_state": {"method": "r²SCAN", "program": "dft", "energy_above_hull_meV_per_atom": 0, "magnetic_order": "antiferromagnetic"}, "notes_on_the_results": {"notes": ["In the calculated order, spins are opposed in all of the Pa–Pa pairs at 3.93 Å. The real crystal's pattern can be another.", "It isn't an altermagnet, since an inversion takes one spin's atoms to the other's, which makes the two spins' bands the same at every k-point. None of the orders that were searched is one.", "The remaining notes are on the crystal's structure and ground state.", "Against the structure on which the magnetic orders were first compared, the lowest one's relaxation strains the crystal by up to 2.5% and shifts atoms by up to 0.06 Å."]}}